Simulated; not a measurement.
{"subject": "A step of wet etching: the Si–O bond of SiH₃–OSiH₃, attacked in water by HF, with 3 further water molecules", "context": "The cluster is a free molecule that stands for one site of hydrogen silsesquioxane, with no lattice to hold it. The etchant is met in dilute HF. Clusters and etchants are crossed systematically, so this needn't be a workable etch, and one step's rate isn't a film's etch rate.", "cluster_smiles": "[SiH3][O:2][SiH3:1]", "etchant_smiles": "[FH:3]", "numbered_atoms": "1 is the centre, 2 leaves it, and 3 or an atom like it attacks. Protons on N, O, S and halogens are free to move, so the names are of the starting forms.", "total_charge": 0, "method": {"search": "A learned potential (OrbMol-v2), with a correction for the solvent that we fitted to DFT, searched at random for the complexes, intermediates and saddles, with protons passing directly or by way of the other molecules. It kept only paths on which the named etchant breaks the named bond, though a water may bind the centre too, and which leave the cluster's other bonds whole. So an attack by another of the molecules, on another bond or on a capping group may be faster. Most of that search ran on a quicker network that we taught to copy the potential, which then refined the lowest. All structures are closed shells, so no path by way of radicals, or of the solid's own electrons and holes, was searched.", "structures_and_vibrations": "B3LYP-D4 in PySCF, in a C-PCM continuum of water with SMD's radii (but at least 2 Å for metals), then converged the lowest candidates, followed each saddle downhill to both its ends by relaxations in short steps, and gave the vibrations, by differences of its forces. Its basis is def2-SVP on H to F, and def2-TZVP on heavier atoms without the main groups' f functions, with diffuse functions on N, chalcogens and halogens. Every structure, vibration and energy here is from DFT or beyond. ", "energies": "Final energies are single points by PySCF, in the def2-TZVPD basis with density fitting, in SMD's continuum of water at 25 °C, with SMD18's radii for Br and I and at least 2 Å for each metal. Elements past Kr have def2's scalar-relativistic core potentials, and there is no other relativity, no spin–orbit coupling and no counterpoise correction. The second continuum is C-PCM, with 1.2 times the van der Waals radii (1.32 Å for H, and at least 2.4 Å for metals) and no surface tensions. The values in a vacuum are on the same structures. There most ions with two or more negative charges don't bind their last electrons, which only the basis holds in. CCSD(T) is a composite estimate of its basis limit in a vacuum, with ωB97M-V's solvation energy added: Hartree–Fock in quadruple zeta, MP2's correlation extrapolated from triple and quadruple zeta (both by PySCF), and Psi4's DLPNO-CCSD(T) less its local MP2 in triple zeta, with its normal cut-offs, but for a tight one on pairs and looser ones on triples. The bases are jun-cc-pV(n+d)Z for H, B to F and Al to Cl, cc-pwCVnZ for the d block, and aug-cc-pwCVnZ less its highest diffuse shell for the heavier p block, with core potentials from Cu on. The d block's outer cores and the heavier p block's d shells are correlated, and other cores are frozen. On 14 small reactions of ours, the local approximation was 0.014 eV (0.6% of their mean size) from canonical CCSD(T) on average, and at most 0.04 eV (3%), and bound every complex a little too weakly.", "charges_and_bond_orders": "Charges, Wiberg's bond orders (both in intrinsic atomic orbitals) and frontier levels are ωB97M-V's in SMD. Atoms are numbered by their lines in that point's own structure, and angles are in degrees.", "free_energies": "A free energy adds to each method's energy the zero-point and thermal terms of a rigid rotor and harmonic oscillator, with Grimme's free-rotor entropy for soft modes, at 1 mol/L. Each state is the lowest arrangement that was found for it, with no symmetry number or entropy of conformers, so values are for one bond. Changes of conformer and of hydrogen bonds, the moves of protons away from an intermediate's centre or within the reactants' and products' complexes, and a metal's uptake of water are all taken to be fast.", "barriers_and_rates": "The barrier is the largest rise in free energy along the path, from the separate reactants, their complex, or any intermediate that is reached before that rise's top. B3LYP-D4, with estimated thermal terms, judges which minima off the path are so reached. But where such a minimum seemed deep enough to raise the barrier, and its way in lay within about 30 kJ/mol of that top, ωB97M-V at 25 °C settles it for all methods. Every method's barrier is along the path that is lowest by ωB97M-V, which needn't be its own lowest. Rates are Eyring's, with no tunnelling or recrossing. The continuum is that of pure water at 25 °C at every temperature, which is a rough stand-in for a hot or concentrated bath, and its own entropy is counted in the energy. Bringing molecules together costs a gas's entropy here, so a barrier from the separate reactants probably grows too fast with temperature, by roughly 15 kJ/mol in 100 K, and these rates give no reliable activation energy."}, "known_errors": "These calculations missed their check against measurements, in every method. On 31 measured rates of molecules in water, ωB97M-V's barriers are 13 kJ/mol (17%) off on average, which is over a hundredfold in rate. It orders 49 of 53 clearly different pairs of molecules' rates rightly, but its differences are about as far off as the measured ones are large. Against 19 etch rates of Si, Ge and their compounds, each taken as one site's barrier, it's 27 kJ/mol (30%) off, and orders only 16 of 21 clear pairs rightly, so it doesn't predict selectivities. Its 22 activation energies are 30 kJ/mol (51%) too low on average. No molecule tested an oxidation, fluoride's attack on Si, or any bond of Si or Ge but Si–O, and nothing tested HfO₂, ZrO₂, a low-k film or any III–V compound but AlN. For Si–O bonds, ωB97M-V's barriers are 13 kJ/mol (19%) too high on average for four methylsiloxanes with H₃O⁺ and OH⁻, but 30 (30%) too low against six etch rates of silica. In our own tests, three new searches in place of the one, with an earlier and less thorough way of following them up, moved 102 barriers by 4 kJ/mol (6%) on average, 13 of them by over 10, and by at most 26. Converging and vibrating the structures again in a triple-zeta basis on every atom moved 21 smaller cases' barriers by 1.2 kJ/mol (1.4%) on average, and by at most 4. The forces leave out the grid's response. Adding it, on a finer grid, moved 34 structures' free energies by 0.3 kJ/mol on average (0.4% of a typical barrier), and by at most 3.", "separate_reactants": {"about": "The zero of every level is the cluster alone at 1 mol/L, and the etchant together with its waters at 1 mol/L, each in the continuum.", "cluster": {"centre": "Si3", "centre's_charge": 1.05, "centre's_neighbours": [{"atoms": "Si3–O2", "group": "O(Si), which leaves", "length_ang": 1.645, "bond_order": 0.73, "charge": -1.02, "hydrogen_bonds_accepted": 0}, {"atoms": "Si3–H7", "group": "H", "length_ang": 1.48, "bond_order": 0.92, "charge": -0.17, "angle_from_the_leaving_atom": 108}, {"atoms": "Si3–H8", "group": "H", "length_ang": 1.483, "bond_order": 0.91, "charge": -0.18, "angle_from_the_leaving_atom": 110}, {"atoms": "Si3–H9", "group": "H", "length_ang": 1.483, "bond_order": 0.91, "charge": -0.18, "angle_from_the_leaving_atom": 110}], "highest_filled_eV": -10.886, "lowest_empty_eV": 0.977, "imaginary_modes_counted_as_real_per_cm": ["21i"]}, "etchant_with_its_waters": {"molecules": "HF + 3 H₂O", "highest_filled_eV": -11.694}}, "mechanism": "associative: the centre takes a new group, and the bond breaks afterwards", "lowest_path_found": [{"point": "the reactants' complex", "molecules": "Si₂H₆O + HF + 3 H₂O", "free_energy_at_25_C_kJ_per_mol": {"ωB97M-V": 32.3, "PBE0-D3(BJ)": 29.7, "r²SCAN-D4": 30.1, "LC-ωPBE-D3(BJ)": 31.9, "CCSD(T)": 33.2, "ωB97M-V in C-PCM": 33.4}, "energy_without_thermal_terms_by_ωB97M-V_kJ_per_mol": -12.8, "centre": "Si3", "centre's_charge": 1.03, "centre's_neighbours": [{"atoms": "Si3–O2", "group": "O(Si), which leaves", "length_ang": 1.663, "bond_order": 0.71, "charge": -1.01, "hydrogen_bonds_accepted": 1}, {"atoms": "Si3–H11", "group": "H", "length_ang": 1.478, "bond_order": 0.93, "charge": -0.16, "angle_from_the_leaving_atom": 107}, {"atoms": "Si3–H12", "group": "H", "length_ang": 1.482, "bond_order": 0.92, "charge": -0.17, "angle_from_the_leaving_atom": 109}, {"atoms": "Si3–H13", "group": "H", "length_ang": 1.482, "bond_order": 0.92, "charge": -0.17, "angle_from_the_leaving_atom": 109}], "imaginary_modes_counted_as_real_per_cm": ["15i"]}, {"point": "saddle 1", "what": "Between the two ends of its descents, Si3–F4 forms, H14 moves from F4 to O6 and H17 moves from O6 to O5.", "unstable_mode_per_cm": "525i", "that_mode_mostly_changes": ["O5–H17", "O6–H17"], "free_energy_at_25_C_kJ_per_mol": {"ωB97M-V": 50.1, "PBE0-D3(BJ)": 47.6, "r²SCAN-D4": 41.8, "LC-ωPBE-D3(BJ)": 48.7, "CCSD(T)": 63.1, "ωB97M-V in C-PCM": 58.6}, "energy_without_thermal_terms_by_ωB97M-V_kJ_per_mol": -1.6, "note": "By ωB97M-V, with the thermal terms, it lies under a neighbouring minimum, and so is no barrier from that side.", "centre": "Si3", "centre's_charge": 1.02, "centre's_neighbours": [{"atoms": "Si3–O2", "group": "O(Si), which leaves", "length_ang": 1.792, "bond_order": 0.51, "charge": -1.03, "hydrogen_bonds_accepted": 1}, {"atoms": "Si3–F4", "group": "F", "length_ang": 1.898, "bond_order": 0.34, "charge": -0.65, "hydrogen_bonds_accepted": 1, "angle_from_the_leaving_atom": 175}, {"atoms": "Si3–H11", "group": "H", "length_ang": 1.485, "bond_order": 0.9, "charge": -0.19, "angle_from_the_leaving_atom": 96}, {"atoms": "Si3–H12", "group": "H", "length_ang": 1.484, "bond_order": 0.9, "charge": -0.21, "angle_from_the_leaving_atom": 93}, {"atoms": "Si3–H13", "group": "H", "length_ang": 1.483, "bond_order": 0.9, "charge": -0.21, "angle_from_the_leaving_atom": 92}], "other_changing_bonds": [{"atoms": "F4–H14", "length_ang": 1.519, "bond_order": 0.16}, {"atoms": "O5–H17", "length_ang": 1.223, "bond_order": 0.41}, {"atoms": "O6–H17", "length_ang": 1.197, "bond_order": 0.43}]}, {"point": "intermediate 1", "what": "an adduct", "molecules": "Si₂H₆OF⁻ + H₃O⁺ + 2 H₂O", "free_energy_at_25_C_kJ_per_mol": {"ωB97M-V": 52.5, "PBE0-D3(BJ)": 51.0, "r²SCAN-D4": 45.7, "LC-ωPBE-D3(BJ)": 52.1, "CCSD(T)": 64.6, "ωB97M-V in C-PCM": 62.7}, "energy_without_thermal_terms_by_ωB97M-V_kJ_per_mol": -6.0, "centre": "Si3", "centre's_charge": 1.03, "centre's_neighbours": [{"atoms": "Si3–O2", "group": "O(Si), which leaves", "length_ang": 1.82, "bond_order": 0.48, "charge": -1.03, "hydrogen_bonds_accepted": 1}, {"atoms": "Si3–F4", "group": "F", "length_ang": 1.841, "bond_order": 0.37, "charge": -0.66, "hydrogen_bonds_accepted": 1, "angle_from_the_leaving_atom": 175}, {"atoms": "Si3–H11", "group": "H", "length_ang": 1.487, "bond_order": 0.9, "charge": -0.2, "angle_from_the_leaving_atom": 95}, {"atoms": "Si3–H12", "group": "H", "length_ang": 1.487, "bond_order": 0.89, "charge": -0.22, "angle_from_the_leaving_atom": 92}, {"atoms": "Si3–H13", "group": "H", "length_ang": 1.484, "bond_order": 0.9, "charge": -0.21, "angle_from_the_leaving_atom": 90}]}, {"point": "saddle 2", "what": "Between the two ends of its descents, H16 moves from O5 to O7 and H19 moves from O7 to O2.", "unstable_mode_per_cm": "509i", "that_mode_mostly_changes": ["O7–H16", "O5–H16"], "free_energy_at_25_C_kJ_per_mol": {"ωB97M-V": 47.9, "PBE0-D3(BJ)": 44.9, "r²SCAN-D4": 39.0, "LC-ωPBE-D3(BJ)": 46.2, "CCSD(T)": 60.6, "ωB97M-V in C-PCM": 56.4}, "energy_without_thermal_terms_by_ωB97M-V_kJ_per_mol": -4.1, "note": "By ωB97M-V, with the thermal terms, it lies under a neighbouring minimum, and so is no barrier from that side.", "centre": "Si3", "centre's_charge": 1.03, "centre's_neighbours": [{"atoms": "Si3–O2", "group": "O(Si), which leaves", "length_ang": 1.84, "bond_order": 0.46, "charge": -1.01, "hydrogen_bonds_accepted": 1}, {"atoms": "Si3–F4", "group": "F", "length_ang": 1.821, "bond_order": 0.38, "charge": -0.67, "hydrogen_bonds_accepted": 1, "angle_from_the_leaving_atom": 176}, {"atoms": "Si3–H11", "group": "H", "length_ang": 1.486, "bond_order": 0.9, "charge": -0.2, "angle_from_the_leaving_atom": 94}, {"atoms": "Si3–H12", "group": "H", "length_ang": 1.486, "bond_order": 0.89, "charge": -0.21, "angle_from_the_leaving_atom": 90}, {"atoms": "Si3–H13", "group": "H", "length_ang": 1.484, "bond_order": 0.9, "charge": -0.21, "angle_from_the_leaving_atom": 90}], "other_changing_bonds": [{"atoms": "O2–H19", "length_ang": 1.562, "bond_order": 0.16}, {"atoms": "O5–H16", "length_ang": 1.179, "bond_order": 0.45}, {"atoms": "O7–H16", "length_ang": 1.243, "bond_order": 0.39}, {"atoms": "O7–H19", "length_ang": 1.021, "bond_order": 0.67}]}, {"point": "intermediate 2", "what": "an adduct", "molecules": "Si₂H₇OF + 3 H₂O", "free_energy_at_25_C_kJ_per_mol": {"ωB97M-V": 22.5, "PBE0-D3(BJ)": 27.1, "r²SCAN-D4": 26.6, "LC-ωPBE-D3(BJ)": 26.2, "CCSD(T)": 26.5, "ωB97M-V in C-PCM": 23.2}, "energy_without_thermal_terms_by_ωB97M-V_kJ_per_mol": -26.3, "centre": "Si3", "centre's_charge": 1.04, "centre's_neighbours": [{"atoms": "Si3–O2", "group": "OH(Si), which leaves", "length_ang": 2.246, "bond_order": 0.23, "charge": -0.88, "hydrogen_bonds_accepted": 0}, {"atoms": "Si3–F4", "group": "F", "length_ang": 1.695, "bond_order": 0.5, "charge": -0.62, "hydrogen_bonds_accepted": 1, "angle_from_the_leaving_atom": 178}, {"atoms": "Si3–H11", "group": "H", "length_ang": 1.475, "bond_order": 0.92, "charge": -0.17, "angle_from_the_leaving_atom": 82}, {"atoms": "Si3–H12", "group": "H", "length_ang": 1.472, "bond_order": 0.92, "charge": -0.18, "angle_from_the_leaving_atom": 80}, {"atoms": "Si3–H13", "group": "H", "length_ang": 1.473, "bond_order": 0.92, "charge": -0.18, "angle_from_the_leaving_atom": 82}]}, {"point": "held point 1", "what": "No lower saddle was found for this part, in which Si3–O2 breaks. In its place this is the structure relaxed with O2–Si3 held apart, from which DFT falls to the bonded side when it's let go.", "force_left_on_that_bond_eV_per_ang": 0.1, "free_energy_at_25_C_kJ_per_mol": {"ωB97M-V": 26.1, "PBE0-D3(BJ)": 30.5, "r²SCAN-D4": 30.2, "LC-ωPBE-D3(BJ)": 29.9, "CCSD(T)": 25.6, "ωB97M-V in C-PCM": 29.8}, "energy_without_thermal_terms_by_ωB97M-V_kJ_per_mol": -15.5, "centre": "Si3", "centre's_charge": 1.08, "centre's_neighbours": [{"atoms": "Si3–O2", "group": "OH(Si), which leaves", "length_ang": 3.367, "bond_order": 0, "charge": -0.94, "hydrogen_bonds_accepted": 0}, {"atoms": "Si3–F4", "group": "F", "length_ang": 1.642, "bond_order": 0.6, "charge": -0.59, "hydrogen_bonds_accepted": 1, "angle_from_the_leaving_atom": 167}, {"atoms": "Si3–H11", "group": "H", "length_ang": 1.474, "bond_order": 0.93, "charge": -0.17, "angle_from_the_leaving_atom": 68}, {"atoms": "Si3–H12", "group": "H", "length_ang": 1.477, "bond_order": 0.93, "charge": -0.16, "angle_from_the_leaving_atom": 87}, {"atoms": "Si3–H13", "group": "H", "length_ang": 1.474, "bond_order": 0.92, "charge": -0.17, "angle_from_the_leaving_atom": 68}]}, {"point": "the products' complex", "molecules": "SiH₄O + SiH₃F + 3 H₂O", "free_energy_at_25_C_kJ_per_mol": {"ωB97M-V": 18.4, "PBE0-D3(BJ)": 21.5, "r²SCAN-D4": 20.7, "LC-ωPBE-D3(BJ)": 22.0, "CCSD(T)": 21.0, "ωB97M-V in C-PCM": 20.2}, "energy_without_thermal_terms_by_ωB97M-V_kJ_per_mol": -30.0, "centre": "Si3", "centre's_charge": 1.07, "centre's_neighbours": [{"atoms": "Si3–O2", "group": "OH(Si), which leaves", "length_ang": 2.585, "bond_order": 0.12, "charge": -0.88, "hydrogen_bonds_accepted": 1}, {"atoms": "Si3–F4", "group": "F", "length_ang": 1.653, "bond_order": 0.57, "charge": -0.62, "hydrogen_bonds_accepted": 0}, {"atoms": "Si3–H11", "group": "H", "length_ang": 1.474, "bond_order": 0.92, "charge": -0.17}, {"atoms": "Si3–H12", "group": "H", "length_ang": 1.475, "bond_order": 0.92, "charge": -0.18}, {"atoms": "Si3–H13", "group": "H", "length_ang": 1.473, "bond_order": 0.92, "charge": -0.18}], "imaginary_modes_counted_as_real_per_cm": ["8i"]}], "barrier": {"at_25_C_kJ_per_mol": {"ωB97M-V": 52.5, "PBE0-D3(BJ)": 51.0, "r²SCAN-D4": 45.7, "LC-ωPBE-D3(BJ)": 52.1, "CCSD(T)": 64.6, "ωB97M-V in C-PCM": 62.7}, "range_over_the_methods_kJ_per_mol": 18.9, "that_range_as_percent_of_ωB97M-V's_barrier": 36, "by_ωB97M-V_it_runs": "from the separate reactants to intermediate 1", "its_parts_by_ωB97M-V_kJ_per_mol": {"energy_in_a_vacuum": 38.6, "the_continuum": -44.6, "zero_point_energy": 10.2, "thermal_enthalpy": -0.8, "minus_T_times_entropy": 49.0}, "the_same_rise_by_the_structures'_B3LYP-D4_kJ_per_mol": 61.9}, "rates": [{"celsius": 25, "barrier_by_ωB97M-V_kJ_per_mol": 52.5, "log10_of_the_rate_per_second_with_1_mol_per_L_of_etchant": {"ωB97M-V": 3.6, "PBE0-D3(BJ)": 3.9, "r²SCAN-D4": 4.8, "LC-ωPBE-D3(BJ)": 3.7, "CCSD(T)": 1.5, "ωB97M-V in C-PCM": 1.8}, "log10_of_the_dilute_rate_constant_from_the_separate_reactants_by_ωB97M-V_L_per_mol_s": 3.6}, {"celsius": 80, "barrier_by_ωB97M-V_kJ_per_mol": 61.8, "log10_of_the_rate_per_second_with_1_mol_per_L_of_etchant": {"ωB97M-V": 3.7, "PBE0-D3(BJ)": 3.9, "r²SCAN-D4": 4.7, "LC-ωPBE-D3(BJ)": 3.8, "CCSD(T)": 1.9, "ωB97M-V in C-PCM": 2.2}}], "net_reaction": {"about": "That bond's reaction with the neutral reagent, between separate molecules in the continuum with no explicit water, each at 1 mol/L but for water, which is pure. Against eight measured equilibria, ωB97M-V's net reactions are 28 kJ/mol (109%) too favourable for the four in which HF replaces a borate's OH, and 6 (47%) off on average for the rest. Against the NBS tables (Wagman et al., J. Phys. Chem. Ref. Data 11, Suppl. 2, 1982), ωB97M-V in SMD hydrates a lone HF 14 kJ/mol (43%) too weakly, and a water 4 kJ/mol (16%) too strongly, which by itself makes the side with HF too high.", "smiles": "F + [SiH3]O[SiH3] >> F[SiH3] + O[SiH3]", "free_energy_at_25_C_kJ_per_mol": {"ωB97M-V": -26.1, "PBE0-D3(BJ)": -23.7, "r²SCAN-D4": -27.6, "LC-ωPBE-D3(BJ)": -23.4, "CCSD(T)": -24.0, "ωB97M-V in C-PCM": -22.6}, "energy_without_thermal_terms_by_ωB97M-V_kJ_per_mol": -24.4}, "other_saddles_or_held_points": {"about": "These are the structures' own B3LYP-D4 energies, with no thermal terms, above the reactants' complex. None is on the paths above.", "list": [{"between": ["the products' complex", "intermediate 1"], "is_a_saddle": true, "energy_kJ_per_mol": 21.1, "changing_bonds_ang": ["O–Si 1.94", "O–H 1.58", "O–H 1.24", "O–H 1.18"]}]}, "starts_in_the_search": 11036, "series": ["Si–OSiH₃, with OH or H on the centre, in which what changes is the number of H groups on the centre", "Si–OSiH₃, with OSiH₃ or H on the centre, in which what changes is the number of H groups on the centre", "SiH₃–OSiH₃ with each etchant"], "structures_ang": {"the separate cluster": ["Si -0.188 1.116 -1.108", "O 0.311 0.288 0.223", "Si 0.234 -1.075 1.139", "H 0.603 0.690 -2.288", "H -1.626 0.852 -1.357", "H 0.024 2.560 -0.858", "H 0.713 -0.742 2.499", "H -1.166 -1.562 1.203", "H 1.095 -2.128 0.547"], "the reactants' complex": ["Si 1.984 0.200 0.833", "O 0.770 -0.707 1.520", "Si 0.569 -1.777 2.778", "F -1.802 2.133 -0.201", "O -0.843 -0.706 -2.524", "O -1.584 -0.250 0.021", "O -0.682 2.033 -2.741", "H 2.415 1.249 1.786", "H 3.130 -0.681 0.505", "H 1.428 0.808 -0.393", "H -0.840 -2.223 2.741", "H 1.485 -2.927 2.597", "H 0.866 -1.095 4.060", "H -1.714 1.109 -0.070", "H -0.726 0.257 -2.721", "H 0.043 -1.091 -2.602", "H -0.811 -0.444 0.591", "H -1.307 -0.531 -0.896", "H -1.108 2.223 -1.878", "H -1.274 2.421 -3.404"], "saddle 1": ["Si -1.330 2.679 -1.487", "O -0.749 1.451 -0.581", "Si 0.873 0.978 0.015", "F 2.529 0.348 0.694", "O -0.295 -2.556 1.178", "O 2.072 -2.072 1.283", "O -1.914 -0.973 -0.159", "H -2.805 2.542 -1.596", "H -1.017 3.999 -0.875", "H -0.755 2.672 -2.861", "H 1.508 2.308 -0.162", "H 1.055 -0.041 -1.050", "H 0.327 0.601 1.341", "H 2.307 -1.111 1.053", "H -0.646 -2.567 2.085", "H -0.876 -1.914 0.651", "H 0.896 -2.279 1.211", "H 2.535 -2.639 0.644", "H -1.586 -0.059 -0.366", "H -2.130 -1.367 -1.018"], "intermediate 1": ["Si -0.198 -0.195 -3.244", "O 0.225 -0.054 -1.672", "Si 0.418 -1.283 -0.344", "F 0.611 -2.416 1.095", "O 0.014 1.639 2.294", "O 0.055 -0.758 3.090", "O -0.294 2.079 -0.154", "H -1.513 -0.877 -3.404", "H -0.297 1.162 -3.842", "H 0.809 -0.980 -4.008", "H 0.809 -2.388 -1.258", "H -1.013 -1.156 0.040", "H 1.464 -0.437 0.283", "H 0.261 -1.442 2.401", "H 0.869 2.032 2.546", "H -0.115 1.775 1.251", "H 0.027 0.629 2.579", "H -0.808 -1.006 3.457", "H -0.114 1.323 -0.785", "H -1.209 2.352 -0.324"], "saddle 2": ["Si -0.850 2.503 -1.817", "O -0.435 1.157 -0.988", "Si 1.208 0.465 -0.528", "F 2.768 -0.313 -0.003", "O -0.888 -1.749 1.906", "O 1.686 -2.145 1.668", "O -2.054 -0.430 0.244", "H -0.332 2.466 -3.212", "H -2.332 2.599 -1.863", "H -0.315 3.734 -1.171", "H 1.955 1.423 -1.384", "H 0.963 0.808 0.896", "H 0.800 -0.851 -1.081", "H 2.180 -1.535 1.069", "H -1.000 -1.315 2.769", "H -1.421 -1.100 1.079", "H 0.112 -1.875 1.768", "H 1.865 -3.037 1.331", "H -1.463 0.224 -0.272", "H -2.446 -1.029 -0.412"], "intermediate 2": ["Si 0.062 -0.017 -3.290", "O -0.445 0.009 -1.704", "Si 0.038 -1.517 -0.128", "F 0.379 -2.632 1.102", "O 0.256 1.637 2.235", "O 0.408 -0.902 3.366", "O -0.553 2.193 -0.305", "H -0.577 -1.184 -3.937", "H -0.351 1.244 -3.951", "H 1.538 -0.160 -3.359", "H -0.020 -2.436 -1.280", "H -1.230 -0.997 0.408", "H 1.246 -0.684 0.005", "H 0.413 -1.644 2.733", "H 1.134 2.016 2.397", "H -0.277 1.970 0.623", "H 0.305 0.720 2.598", "H -0.366 -1.062 3.927", "H -0.510 0.894 -1.211", "H -1.451 2.550 -0.229"], "held point 1": ["Si 2.407 -1.887 1.307", "O 2.192 -1.201 -0.177", "Si 0.721 1.808 0.170", "F -0.310 3.082 0.257", "O -2.798 2.134 -1.017", "O -0.085 -1.630 -1.504", "O -2.250 -0.484 -0.294", "H 1.257 -1.609 2.207", "H 2.575 -3.361 1.211", "H 3.638 -1.291 1.878", "H 0.602 1.286 -1.203", "H 2.071 2.336 0.453", "H 0.274 0.848 1.195", "H -2.456 0.451 -0.536", "H -2.184 2.734 -0.560", "H -0.312 -2.569 -1.588", "H 1.342 -1.385 -0.667", "H -0.870 -1.211 -1.065", "H -3.680 2.422 -0.733", "H -2.132 -0.472 0.668"], "the products' complex": ["Si 1.508 -1.549 1.294", "O 0.444 -0.588 0.451", "Si -2.052 -0.648 1.124", "F -3.645 -0.672 1.564", "O 0.705 2.194 0.392", "O 0.328 -0.633 -2.160", "O 0.254 2.082 -2.324", "H 0.948 -2.911 1.475", "H 1.700 -0.912 2.615", "H 2.798 -1.640 0.569", "H -1.880 -1.916 0.394", "H -1.345 -0.584 2.417", "H -1.945 0.564 0.294", "H -0.028 2.599 0.880", "H 1.008 2.477 -2.787", "H 0.601 1.226 0.531", "H 0.280 0.343 -2.332", "H 0.430 2.233 -1.362", "H -0.512 -0.995 -2.481", "H 0.403 -0.671 -0.556"]}, "run_times": ["search by a learned potential (OrbMol-v2) plus a model of solvation, 2 runs (11 to 20 atoms): 238 to 999 s each on 16 vCPUs (AMD EPYC).", "convergence of saddles, with the descents to their ends, by B3LYP-D4 in C-PCM water, in PySCF, 4 runs (20 atoms): 269 to 311 s each on 8 vCPUs (AMD EPYC).", "relaxation of the lowest candidates by B3LYP-D4 in C-PCM water, in PySCF, 4 runs (20 atoms): 166 to 269 s each on 8 vCPUs (AMD EPYC).", "vibrations by B3LYP-D4 in C-PCM water, in PySCF, 7 runs (20 atoms): 216 to 318 s each on 16 vCPUs (AMD EPYC, Intel Xeon).", "search by a learned potential (OrbMol-v2) plus a model of solvation, 4 runs (2 to 9 atoms): 11 to 188 s each on 4 vCPUs (AMD EPYC, Intel Xeon).", "relaxation of the lowest candidates by B3LYP-D4 in C-PCM water, in PySCF, 5 runs (2 to 11 atoms): 12 to 117 s each on 4 vCPUs (AMD EPYC).", "vibrations by B3LYP-D4 in C-PCM water, in PySCF, 5 runs (2 to 11 atoms): 7 to 113 s each on 4 vCPUs (AMD EPYC).", "def2-TZVPD single points in PySCF, in four functionals in SMD water, and in ωB97M-V also in C-PCM and a vacuum, 12 runs (2 to 20 atoms): 11 to 268 s each on 4 vCPUs (AMD EPYC, Intel Xeon)."]}